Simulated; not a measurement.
{"property": "adsorption energy", "adsorbate": "InCp", "adsorbate_name": "(cyclopentadienyl)indium", "adsorbate_formula": "C5H5In", "surface": "bare bixbyite In₂O₃(111)", "series": ["Adsorption of compounds of In on bare bixbyite In₂O₃(111), changing the ligands", "Adsorption of InCp on bare oxides, changing the oxide", "Adsorption of InCp on bixbyite In₂O₃(111), changing how the surface is ended"], "definition": "The energy of the slab with one adsorbate, less those of the relaxed clean slab and the free adsorbate, so that a negative one means binding. It has no zero-point, thermal or spin–orbit term.", "method": "Plane-wave PAW DFT, with a dipole correction and Gaussian smearing of 0.01 eV, extrapolated to none. r²SCAN+rVV10 relaxed the slabs at a cutoff of 570 eV with the Γ point. rev-vdW-DF2, RPBE-D3, HSE06-D3 and ωB97M-V are self-consistent single points on those structures, at 510 eV (570 for ωB97M-V). D3 is the dftd3 library's, with zero damping for RPBE and Becke–Johnson damping for HSE06. The free adsorbate is in a box, at Γ, relaxed from a conformer that the learned potential OrbMol chose. The DFT code's cutoffs are the middle of a smooth edge, and its single points have its search for lower electronic states. The slab's runs have no spin, and that with the adsorbate was tested for a magnetic state. This state may have a partly filled band, so it and the clean slab also had single points with a Γ-centred 3×3 mesh. Those raise its energy in r²SCAN+rVV10 by 0.91 eV (41% of the first value), and give the values here. A rise from filling a band belongs to this coverage, and would be smaller for a more dilute adsorbate. The structures were relaxed on the first mesh, from which the levels, moments and other properties come too. The lowest few structures were ranked again on the denser mesh, which gives the other relaxed structures' energies.", "slab": "The slab was cut from the bulk crystal, with 3 trilayers, of which the lowest is held. Its back is bare and relaxed. Its cell has 72 O and 48 In, and one adsorbate on one side, which is 0.56 per nm².", "search": "The learned potential PET-MAD with D3 and another learned potential proposed poses from 240 starts and 48 further moves. DFT took a few steps in 14 trials, and went on to relax 4. The search was for the whole molecule, and didn't look for its reactions, whose products may lie much lower. A further search with PET-MAD, from 80 more starts, let the molecule's ligands slip on its metal, and DFT's trials include its best whole poses. Starts were put in contact, so a barrier may lie between the gas and a structure here.", "known_errors": "Against 25 measured energies of small molecules on bare MgO, TiO₂ and ZnO, r²SCAN+rVV10 passed our check. It missed them by 0.12 eV on average (20% of their mean), always binding too strongly, and changes between like cases by 0.08 eV (23%). The other methods' errors in the energies were 9% in rev-vdW-DF2, 17% in RPBE-D3, 24% in HSE06-D3 and 19% in ωB97M-V. None of those adsorbates had In, so this case counts as unchecked. In 76 adsorptions of molecules on silicon and, less often, its oxide and nitride, mostly weak ones, the mean differences from our values corrected to CCSD(T) were 8% (0.05 eV) for r²SCAN+rVV10, 10% for rev-vdW-DF2, 12% for ωB97M-V, 15% for RPBE-D3 and 17% for HSE06-D3. In 70 random cases, two searches that were at least as thorough as this one differed by over 0.05 eV in five (by up to 1.2 eV, or about 50%), and in a sixth only one of them found a minimum with the molecule whole. So a lower structure is missed in a few per cent or more. In 25 cases, 1.3 to 2 times the area moved the energy by 0.02 eV on average (1%), and 0.19 at most. In 27 cases on nine crystalline faces, a slab half as thick again moved it by 0.01 eV on average (1%) and 0.08 at most, but on rutile TiO₂(110) the thickness moved it by up to 0.3 eV (12%).", "notes": ["A ligand has slipped or loosened, so that 3 of the molecule's 5 In–C bonds are still near a normal length."], "doubts": ["Some of these results are doubtful; see the notes after them."], "adsorption_energy_eV": {"r²SCAN+rVV10": -1.29, "rev-vdW-DF2": -1.36, "RPBE-D3": -0.98, "HSE06-D3": null, "ωB97M-V": null}, "why_null": {"HSE06-D3": "It was run only on the first mesh, which is too coarse for this state.", "ωB97M-V": "This state may have a partly filled band, which a hybrid with full exchange at long range doesn't suit."}, "agreement": "The 3 functionals agree on the sign. They span 0.38 eV, or 29% of r²SCAN+rVV10's value.", "energy_from_the_free_adsorbate_on_the_first_mesh_which_is_too_coarse_eV": {"r²SCAN+rVV10": -2.2, "rev-vdW-DF2": -2.29, "RPBE-D3": -1.89, "HSE06-D3": -1.91, "ωB97M-V": null}, "in_r²SCAN+rVV10": {"geometry": {"about": "A bond here is a distance within 0.4 Å of the sum of two covalent radii, or 0.3 Å with H.", "binding": "Its In is bonded to 1 In and 3 O of the surface.", "bonds_to_the_surface": {"adsorbate In (which had bonds to 5 C) to surface In (which had bonds to 6 O)": {"ang": [2.81], "bond_index_ICOBI": [0.1]}, "adsorbate In (which had bonds to 5 C) to surface O (which had bonds to 3 In)": {"ang": [2.15, 2.17, 2.17], "bond_index_ICOBI": [0.51, 0.51, 0.51]}}, "height_of_its_lowest_In_over_the_outermost_O_ang": 1.29, "its_most_changed_bonds_free_and_adsorbed_ang": {"In–C": [[2.609, 3.291], [2.609, 3.263], [2.609, 2.202], [2.609, 2.736]], "C–C": [[1.416, 1.464], [1.416, 1.459], [1.416, 1.376], [1.416, 1.377]]}, "largest_move_in_the_slab_but_for_H_ang": {"In": 0.72}, "shortest_distance_to_its_periodic_images_ang": 9.95}, "parts_of_the_energy_on_the_first_mesh_eV": {"straining_the_slab": 2.89, "straining_the_adsorbate": 0.82, "joining_the_two_in_those_shapes": -5.91}, "rVV10's_term_within_the_whole_eV": -0.43, "bader_charges_e": {"net_on_the_adsorbate's_atoms": 1.25, "at_its_closest_bonds_before_and_after": {"surface In (which had bonds to 6 O)": [1.94, 1.89], "adsorbate In (which had bonds to 5 C)": [0.52, 1.62], "surface O (which had bonds to 3 In)": [-1.24, -1.28]}}, "dipole_of_the_free_adsorbate_debye": 0.7, "shift_of_the_vacuum_level_on_adsorption_eV": -0.82, "other_relaxed_structures": [{"binding": "1 of its C is bonded to 1 O of the surface; its In is bonded to 2 O of the surface. Within the adsorbate 3 In–C bonds opened.", "closest_bonds": ["adsorbate C (which had bonds to 2 C, 1 H and 1 In) to surface O (which had bonds to 3 In), 1.43 Å", "adsorbate In (which had bonds to 5 C) to surface O (which had bonds to 3 In), 2.35 Å"], "energy_from_the_same_zero_eV": -1.13}], "structure": {"about": "In Å, from the slab's nearest atom, with z along the outward normal.", "cell_ang": [[14.324, 0.0, 0.0], [-7.162, 12.405, 0.0], [0.0, 0.0, 29.0]], "adsorbate": ["In -0.06 -1.70 1.32", "C 0.52 0.85 3.33", "C 1.06 -0.41 3.46", "C -0.04 -1.37 3.50", "C -1.26 -0.57 3.44", "C -0.90 0.75 3.31", "H 1.09 1.77 3.23", "H 2.11 -0.67 3.53", "H 0.02 -2.33 4.00", "H -2.26 -0.97 3.49", "H -1.58 1.58 3.18"], "nearest_atoms_of_the_slab": ["O 0.00 0.00 0.00", "O -1.59 -2.55 0.04", "O 1.41 -2.66 0.04", "In -0.06 -1.74 -1.48", "In 1.76 0.99 -0.90", "In -3.33 -1.52 -0.90", "O 1.67 -0.77 -2.14", "O -1.76 -0.74 -2.14", "O -1.99 3.23 -0.43", "In 1.40 -4.67 -0.90"]}}, "orbital_levels_from_the_vacuum_eV": {"about": "A thin slab's edges differ from a thick crystal's, and may be those of either face. An empty level within 1.2 eV of the vacuum is left out.", "r²SCAN+rVV10": {"clean_slab_over_the_whole_zone": {"highest_filled": -6.5, "lowest_empty": -5.09}, "free_adsorbate": {"highest_filled": -5.86}, "with_the_adsorbate_on_the_mesh": {"highest_filled": -4.65, "lowest_empty": -3.6, "shares_of_those_on_the_adsorbate": [0.02, 0.02]}}, "HSE06": {"clean_slab_over_the_whole_zone": {"highest_filled": -7.18, "lowest_empty": -4.79}, "free_adsorbate": {"highest_filled": -6.25}, "with_the_adsorbate_on_the_mesh": {"highest_filled": -4.47, "lowest_empty": -3.34, "shares_of_those_on_the_adsorbate": [0.02, 0.02]}}}, "notes_on_the_results": {"doubts": ["In HSE06, the DFT code gave the warning gap_may_close for the slab with the adsorbate.", "In ωB97M-V, the DFT code gave the warning gap_may_close for the slab with the adsorbate.", "It counts as whole, but has 2 In–C bonds stretched by over 18%, and so has gone part of the way to a reaction.", "With the adsorbate the highest filled level lies on the slab, and in r²SCAN+rVV10 is 1.0 eV above that of the clean one, when both are counted from the vacuum on the slab's far side. That is close to the clean one's gap on the relaxations' mesh (1.4 eV), given that a transfer of charge also shifts the bands. So electrons have probably gone into the slab's conduction band, and the step to the lowest empty level is no true gap. The energy may then depend more than usual on the coverage and the functional, and a self-trapped state, which could be lower, wasn't searched for."]}, "runs_below": "They are those on the slab with its adsorbate, and any that ran out of memory. The references' had like inputs, and are left out with their warnings. The first steps were stopped after six on purpose, which the DFT code can call a failure.", "run_times": ["relaxations with a learned potential, and not DFT (131 atoms): 26 s on one shared H100.", "search for poses with the learned potential PET-MAD-S 1.6.0 and D3, 2 runs (131 atoms): 1,493 to 1,689 s each on 16 vCPUs (AMD EPYC, Intel Xeon).", "r²SCAN+rVV10 first steps from several poses in the DFT code, 4 runs (131 atoms): 283 to 1,158 s each on 8 vCPUs (AMD EPYC, Intel Xeon).", "r²SCAN+rVV10 relaxation, 6 runs (131 atoms): 191 to 867 s each on 8 vCPUs (AMD EPYC, Intel Xeon).", "r²SCAN+rVV10 single point, 4 runs (131 atoms): 152 to 519 s each on 16 vCPUs (AMD EPYC, Intel Xeon).", "rev-vdW-DF2 and RPBE single points (131 atoms): 68 s on 8 vCPUs (Intel Xeon).", "HSE06 single point (131 atoms): 592 s on 8 vCPUs (Intel Xeon).", "run in the DFT code that needed more memory: 1,699 s on 8 vCPUs (Intel Xeon).", "ωB97M-V single point (131 atoms): 916 s on 16 vCPUs (AMD EPYC).", "rev-vdW-DF2 single point (131 atoms): 101 s on 16 vCPUs (AMD EPYC).", "RPBE single point (131 atoms): 186 s on 16 vCPUs (Intel Xeon)."]}